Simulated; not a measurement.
{"formula": "MgPtAl2", "space_group": "Cmcm", "property": "relaxed structure and formation energy", "method": {"name": "r²SCAN", "program": "dft", "known_error": "On alloys and other crystals with few anions or none in our tests, it missed measured formation enthalpies by 0.05 eV per atom and volumes by 1.5% on average. Its competing phases and elements may have used one too. Put on one zero, their energies agreed within 0.13 meV per atom in nine of ten, but about one magnetic run in fifty ended in another state."}, "notes": ["A learned potential took the relaxation's first steps, and DFT finished it. No distortion of lower symmetry was looked for, except any that an order of spins or orbitals brings, so the crystal may be unstable against one.", "The values with spin–orbit coupling rest on a further run, with no atom moved. All the others leave it out.", "The hull is built from a list of measured and predicted phases of these elements, in the same method. Most of those were relaxed by a learned potential and then loosely by DFT, which in a few left the potential's cell as it was.", "In our tests the cohesive energies of 22 transition metals missed by 0.4 eV per atom on average, and a compound carries its elements' errors in proportion.", "The states at the Fermi level are averaged over about 0.1 eV.", "The formation energy is relative to hcp Mg, fcc Pt and fcc Al.", "Our list of phases has no other structure of this formula, so none was compared."], "values": {"formation_energy_eV_per_atom": -0.768, "energy_above_hull_meV_per_atom": 0, "cohesive_energy_eV_per_atom": 4.41, "band_gap_eV": 0.0, "states_at_fermi_level_per_eV_per_atom": 0.32, "unenhanced_sommerfeld_coefficient_mJ_per_K2_per_mol_of_atoms": 0.75, "density_g_per_cm3": 6.61, "volume_Å3_per_atom": 17.17, "magnetic_order": "none", "formation_energy_with_spin_orbit_eV_per_atom": -0.763, "band_gap_with_spin_orbit_eV": 0.0, "states_at_fermi_level_with_spin_orbit_per_eV_per_atom": 0.3, "dimensions_of_bonding": 3, "is_polar": false, "nearest_neighbours_Å": {"Pt–Al": 2.55, "Mg–Pt": 2.64}, "neighbours": {"Mg": "3 Pt (1 at 2.64 and 2 at 2.83 Å) and 10 Al (2 at 3.02, 4 at 3.10 and 4 at 3.17 Å)", "Pt": "6 Al (2 at 2.55 and 4 at 2.57 Å) and 3 Mg (1 at 2.64 and 2 at 2.83 Å)", "Al": "3 Pt (1 at 2.55 and 2 at 2.57 Å), 4 Al (1 at 2.84, 2 at 2.88 and 1 at 2.89 Å) and 5 Mg (1 at 3.02, 2 at 3.10 and 2 at 3.17 Å)"}, "shortest_distances_of_other_pairs_Å": {"Mg–Mg": 3.88}, "lowest_mixture_of_other_formulas": [{"formula": "Mg4Pt9Al24", "space_group": "P-1", "share_of_atoms": 0.578, "formation_energy_eV_per_atom": -0.744, "structure_is_by_analogy": true}, {"formula": "Mg2PtAl", "space_group": "P6_3/mmc", "share_of_atoms": 0.375, "formation_energy_eV_per_atom": -0.759, "structure_is_from": "OQMD"}, {"formula": "PtAl2", "space_group": "Fm-3m", "share_of_atoms": 0.047, "formation_energy_eV_per_atom": -0.966, "structure_is_from": "the Materials Project"}], "energy_above_that_mixture_meV_per_atom": -8}, "structure": {"cell": {"a": 4.035, "b": 9.259, "c": 7.356}, "sites": [["Mg", "4c", 0, 0.0665, 0.25], ["Pt", "4c", 0, 0.7813, 0.25], ["Al", "8f", 0, 0.3527, 0.0533]], "relaxed_in": "r²SCAN", "before_relaxation": {"source": "a calculated one from the Alexandria database", "space_group": "Cmcm", "cell": {"a": 4.034, "b": 9.223, "c": 7.51}, "sites": [["Mg", "4c", 0, 0.0651, 0.25], ["Pt", "4c", 0, 0.7778, 0.25], ["Al", "8f", 0, 0.3534, 0.0537]]}}, "notes_on_the_results": {"notes": ["The relaxed crystal is itself among the listed phases, one from Alexandria.", "No moments survive from a start with parallel spins."]}, "run_times": {"relaxation_and_ground_state": ["The learned potential PET-MAD, first guess at the structure, which DFT may not use (8 atoms): 12 s on 4 vCPUs (Intel Xeon).", "r²SCAN single point, 4 runs (8 atoms): from 8 s (72 k-points, spin-polarised) to 22 s (240 k-points, spin-polarised, light settings) on 4 vCPUs (AMD EPYC), summing to 56 s.", "r²SCAN relaxation, 2 runs (8 atoms): 10 s (800 k-points, 4 steps) and 15 s (288 k-points, 8 steps) on 16 vCPUs (AMD EPYC).", "r²SCAN single point with band energies (8 atoms, 400 k-points, bands at 286 k-points): 13 s on 16 vCPUs (AMD EPYC).", "r²SCAN single point with density of states (8 atoms, 144 k-points, 1,152-point k-mesh for the density of states): 16 s on 4 vCPUs (AMD EPYC).", "r²SCAN+SOC single point with density of states (8 atoms, 144 k-points, 1,152-point k-mesh for the density of states): 20 s on 16 vCPUs (AMD EPYC).", "Together these used 21 vCPU-minutes."]}}